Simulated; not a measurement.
{"formula": "Ag2CuMnF8", "space_group": "I-4m2", "property": "magnetic moments under pressure", "method": {"name": "r²SCAN+U (U = 1.7 eV on Mn), from cells of slightly less and more volume with the shape and atoms relaxed, at 0 K", "program": "dft", "known_error": "In our tests of r²SCAN on three strongly magnetic metals, the net moment's fall with pressure was within 12% of the measured one in two of them, but three times too small in YFe₂, and in 29 crystals whose d ln m/d ln V was 1 or more, another meta-GGA found no magnetic order in half, and typically differed by a factor of two in the rest."}, "notes": ["The remaining notes are on the crystal's structure and ground state.", "r²SCAN+U can choose the wrong magnetic order, or give one to a crystal that really has none."], "caution": "Some of these results are doubtful; see the notes after them.", "values": {"log_moment_slope_with_log_volume": -0.2, "hydrostatic_bulk_modulus_GPa": 58.5}, "structure": {"cell": {"a": 6.148, "c": 8.45}, "sites": [["Ag", "2a", 0, 0, 0], ["Ag", "2c", 0, 0.5, 0.25], ["Cu", "2b", 0, 0, 0.5], ["Mn", "2d", 0, 0.5, 0.75], ["F", "8i", 0.2052, 0, 0.223], ["F", "8i", 0.2912, 0, 0.5243]], "relaxed_in": "r²SCAN+U (U = 1.7 eV on Mn)", "starting_structure": "a calculated one from the Alexandria database"}, "ground_state": {"method": "r²SCAN+U", "program": "dft", "energy_above_hull_meV_per_atom": 129, "magnetic_order": "ferromagnetic", "kind_of_order_is_decided_in_this_method": false}, "notes_on_the_results": {"notes": ["With 2% less and more volume (steps of 0.02 in ln V), and the shape and atoms relaxed, in the same magnetic order, the pressure changes by +1.26 and −1.08 GPa, which is a bulk modulus of 58.5 GPa. Each 1% of volume changes a by 0.37% and c by 0.26%.", "The integral of the spin density's size, which is 0.37 μB per atom, changes by +0.32% when squeezed and by −0.48% when stretched, so d ln m/d ln V is −0.20. The net moment doesn't change.", "Its elastic constants didn't settle whether the structure is mechanically stable, and these results are for it with its symmetry kept.", "The remaining notes are on the crystal's structure and ground state.", "The magnetic order is undecided, since the lowest states are too close to rank with confidence.", "The Mn ions lie on a symmetry axis and, by a rough count from the net moment, may have their d level partly filled. Uniform strains that split it led to no clearly lower state, but no run started from a Jahn–Teller distortion that alternates from ion to ion. So r²SCAN+U could have missed a gap that needs such a distortion, or an order of the orbitals or charges.", "The crystal comes out as a metal with its U, which suits insulators: a U favours moments, and an order of charges or orbitals that would open a gap can be missed."]}, "run_times": {"this_property": ["r²SCAN+U relaxation in a fixed cell, 7 runs (12 atoms, 8×8×8 k-mesh, spin-polarised): from 17 s to 47 s (both of those: 3 steps) on 16 vCPUs, summing to 3.3 min."]}}